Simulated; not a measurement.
{"formula": "SrV2O(PO4)2", "space_group": "Pnma", "property": "refractive index and optical absorption", "method": {"name": "r²SCAN+U by independent particles, moved to HSE06's gap, without excitons, local fields, phonons or spin–orbit coupling", "program": "dft", "known_error": "We have no test on magnets, and in our tests on 54 other crystals with direct gaps over 1.2 eV, it missed the refractive index measured below the gap by 3% on average."}, "notes": ["HSE06 can hold up moments and open a false gap in a compound that is really a metal, as many with one d electron or a mixed valence are.", "The onsets share the error of HSE06's gap. In our tests on seven magnetic oxides of Ti or V, HSE06's gap was 0.9 to 2.2 eV wider than the measured one.", "The remaining notes are on the crystal's structure and ground state.", "In our tests on oxides, the gap in r²SCAN with a U missed measured ones by 0.5 eV on average, and was about as often too wide as too narrow.", "r²SCAN+U can choose the wrong magnetic order, or give one to a crystal that really has none."], "caution": "Some of these results are doubtful; see the notes after them.", "values": {"refractive_index_at_long_wavelengths": 1.77, "electronic_permittivity": 3.15, "refractive_index_at_589_nm": 1.81, "refractive_index_at_589_nm_by_polarisation": {"along a": 1.83, "along b": 1.81, "along c": 1.8}, "birefringence_at_long_wavelengths": 0.025, "birefringence_at_589_nm": 0.023, "abbe_number": null, "onset_of_direct_absorption_at_1_per_μm_eV": 3.27, "onset_above_band_gap_eV": 0.84, "onset_of_direct_absorption_at_10_per_μm_eV": 4.63, "direct_absorption_at_589_nm_per_μm": 0, "efficiency_of_an_ideal_solar_cell_0.5_μm_thick_by_direct_absorption_percent": 6.8}, "structure": {"cell": {"a": 14.227, "b": 6.569, "c": 7.538}, "sites": [["Sr", "4c", 0.2189, 0.25, 0.1227], ["V", "4a", 0, 0, 0], ["V", "4c", 0.1169, 0.25, 0.6551], ["P", "4c", 0.3099, 0.25, 0.6111], ["P", "4c", 0.4386, 0.25, 0.1461], ["O", "4c", 0.0126, 0.25, 0.4975], ["O", "4c", 0.0551, 0.25, 0.8759], ["O", "4c", 0.2339, 0.25, 0.4656], ["O", "4c", 0.2508, 0.25, 0.7822], ["O", "4c", 0.4902, 0.25, 0.3283], ["O", "8d", 0.1262, 0.5638, 0.6393], ["O", "8d", 0.1264, 0.5611, 0.1014]], "relaxed_in": "r²SCAN+U (U = 1 eV on V)", "starting_structure": "a measured one from the Crystallography Open Database"}, "ground_state": {"method": "r²SCAN+U", "program": "dft", "energy_above_hull_meV_per_atom": 0, "magnetic_order": "ferromagnetic", "kind_of_order_is_decided_in_this_method": false}, "notes_on_the_results": {"notes": ["Every transition is moved up by 1.50 eV, which makes the least direct gap 2.43 eV, as in HSE06. That is also its band gap.", "The transition across r²SCAN+U's least direct gap, at Γ, is forbidden or nearly so: its Kane energy 2|p|²/m is under 0.01 eV. No transition at that point up to 3.0 eV higher has a mean Kane energy of 1 eV.", "Direct absorption that is under 1 per μm, but can still matter in a thick piece, begins at the least direct gap of 2.43 eV.", "Some polarisation reaches 1 per μm at 2.45 eV, and each has done so by 3.28 eV. But they don't all reach it at once until 3.47 eV. By axis, it is first reached at 2.45 eV along a, 3.27 eV along b and 2.72 eV along c.", "Up to 9 eV, the mean ε₂, smoothed, has peaks of 0.99 at 5.3 eV and 1.0 at 5.9 eV.", "The mean index rises by 0.0358 from 656 to 486 nm, for an Abbe number of 22.7, which doesn't count, since the crystal absorbs at or near those wavelengths.", "Sunlight (AM1.5G) offers 7.2 mA/cm² above the band gap of 2.43 eV, of which a film 500 nm thick on a mirror, with no reflection at its front, absorbs 3.5. With only the radiative loss of a perfect absorber with that gap, a film's efficiency would be 6.8%. That is as uncertain as the absorption near the edge.", "The shift exceeds the gap that it corrects, so the strength of the absorption near the edge is uncertain. Where that absorption is strong, the index is uncertain too, even at long wavelengths. In a magnet one shift for all transitions is crude, and those within an ion's own shell, which colour many such crystals, are missing.", "The remaining notes are on the crystal's structure and ground state.", "The magnetic order is undecided, since the lowest states are too close to rank with confidence."]}, "run_times": {"this_property": ["HSE06 single point with band energies (56 atoms, 18 k-points, bands at 6 k-points, spin-polarised): 4.3 min on 32 vCPUs (Intel Xeon).", "r²SCAN+U single point with independent-particle optics, 2 runs (56 atoms, 60 k-points, spin-polarised): 2.9 min (1 k-point for the optics, 130 empty bands) and 51 min (216 empty bands) on 16 vCPUs (AMD EPYC).", "Together these used 17 vCPU-hours."]}}